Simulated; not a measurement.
{"formula": "Hf3V2Ga6", "space_group": "Pmmn", "property": "Bader charges", "method": {"name": "r²SCAN, with Bader's analysis of the density", "program": "our DFT code", "known_error": "In our tests on over 100 crystals, our DFT code's and VASP's mean charges of an element differed by 0.01 e in the median, and by about 0.3 e at most, in perchlorates, where our DFT code's match a calculation with all the electrons."}, "notes": ["Sites are numbered by element in the order of the structure's list, and are given only where an element's atoms differ by 0.05 e or more.", "A Bader charge is not an oxidation state: in a salt it's usually smaller, and in an alloy it also counts how the atoms share the space.", "Our own script averages the atoms' charges, and gives any maximum of the density on a bond between two like atoms of a non-metal or metalloid to those atoms.", "Electrons between the atoms, as in an electride, count as an atom's unless the density has a maximum there.", "The values leave out spin–orbit coupling."], "caution": "The crystal's structure or ground state is in some doubt; see the notes after the results.", "structure": {"origin_choice": 2, "cell": {"a": 5.391, "b": 8.807, "c": 7.739}, "sites": [["Hf", "2a", 0.25, 0.25, 0.224], ["Hf", "4e", 0.25, 0.5295, 0.6492], ["V", "4c", 0, 0, 0], ["Ga", "2a", 0.25, 0.25, 0.8675], ["Ga", "2b", 0.25, 0.75, 0.9286], ["Ga", "4e", 0.25, 0.559, 0.275], ["Ga", "4f", 0.0098, 0.25, 0.544]], "relaxed_in": "r²SCAN", "starting_structure": "a calculated one from the Materials Project"}, "values": {"mean_charges_e": {"Hf": 1.33, "V": 0.56, "Ga": -0.85}, "charges_of_unlike_sites_e": {"Ga1": -0.7, "Ga2": -1.02, "Ga3": -0.9, "Ga4": -0.79}, "mean_basin_volumes_Å3": {"Hf": 15.3, "V": 12.6, "Ga": 18.8}}, "ground_state": {"method": "r²SCAN", "program": "our DFT code", "energy_above_hull_meV_per_atom": 6, "magnetic_order": "antiferromagnetic"}, "notes_on_the_results": {"notes": ["The remaining notes are on the crystal's structure and ground state.", "Only some starts reach its moments, and DFT often gives such a metal moments that the real one lacks, so this one's may not be real."]}, "run_times": {"this_property": ["Our DFT code, r²SCAN single point with Bader charges (22 atoms, 240 k-points, spin-polarised): 3.1 min on 16 vCPUs (AMD EPYC)."]}}